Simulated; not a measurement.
{"material": "amorphous Si₈₅Ge₁₅ oxide", "family": "silicate glasses and oxynitrides", "design": {"base": "Si", "second": "Ge", "second_percent": 15, "third": null, "third_percent": 0, "fourth": null, "fourth_percent": 0, "nitrogen": 0}, "nominal_atomic_percent": {"Ge": 5.0, "O": 66.67, "Si": 28.33}, "method": "The learned potential PET-MAD-S 1.6 cooled 6 melts of about 99 atoms (starting temperature 4200 to 4500 K) at 92 to 99 K/ps, with its pressure corrected to DFT's, to 45% of their starting temperature, and then to 300 K in a few ps. r²SCAN+rVV10 then relaxed each glass's atoms and volume at 0 K. Springs kept the hot anions from pairing. So fast a quench leaves more disorder than a real glass has, and the composition may really crystallise or unmix. VASP then calculated the cells in r²SCAN+rVV10 at one k-point, without spin. A learned potential proposes how the ions follow a strain or a field, and directions in which it slides are pinned. That can leave one cell's modulus a fifth too high. The moduli are Voigt's averages, an upper bound. Neighbours are counted within 1.32 times the cation's usual distance to its three nearest anions, and their means are over the cations. The mean bond length averages each kind of bond's median. The formation energy is from the elements' crystals and molecules, with no correction. The electrons' responses are plain r²SCAN's. The spectrum is of independent electrons on a finer mesh, with the empty bands raised by HSE06's shift. Tauc's line is fitted where α is 30,000 to 100,000 per cm, and no gap is given where it ends well below the cells' lowest transitions. The index is at 633 nm, from ε∞ in a finite field, with that spectrum's dispersion.", "check_against_measurements": {"summary": "Against measurements on dense films and bulk glasses of oxides and oxynitrides, this method's mean error, and its root-mean-square error in a change, were: density 1% low and 5% (45 cases); Young's modulus 18% low and 21% (29 cases); index 1% high and 3% (34 cases); dielectric constant κ 3% low and 37% (76 cases); Tauc gap 13% low and 23% (31 cases, and 1 with no value). Over amorphous materials of all sorts, they were 1% high and 2% for 50 bond lengths, and 1% high and 13% for 53 coordination numbers. No formation energy or thermal conductivity was compared.", "properties": {"density": {"bar": "met", "least_change_taken_as_resolved": "12%"}, "Young's modulus": {"bar": "missed, with an error in a change of 21% (23% among films), against a bar of 11% and 64% for predicting no change", "least_change_taken_as_resolved": "26%"}, "refractive index": {"bar": "missed, with an error in a change of 4.1% among films, against a bar of 3.5% and 19% for predicting no change", "least_change_taken_as_resolved": "7%"}, "dielectric constant κ": {"bar": "missed, with an error in a change of 37% (45% among films), against a bar of 15% and 90% for predicting no change", "least_change_taken_as_resolved": "57%"}, "Tauc gap": {"bar": "missed, with an error in a change of 23%, against a bar of 9% and 39% for predicting no change", "least_change_taken_as_resolved": "26%"}, "mean bond length": {"bar": "missed, with an error in a change of 2.7% among films, against a bar of 2% and 22% for predicting no change", "least_change_taken_as_resolved": "4%"}, "mean coordination number": {"bar": "missed, with an error in a change of 13% (15% among films), against a bar of 10% and 69% for predicting no change", "least_change_taken_as_resolved": "17%"}}}, "density_g_per_cm3": {"mean": 2.479, "standard_error": 0.055, "cells": 6}, "youngs_modulus_gpa": {"mean": 63.405, "standard_error": 1.814, "cells": 6}, "refractive_index": {"mean": 1.491, "standard_error": 0.013, "cells": 4}, "static_dielectric_constant": {"mean": 4.158, "standard_error": 0.166, "cells": 4}, "tauc_gap_ev": {"mean": 6.304, "standard_error": 0.244, "cells": 4}, "mean_coordination": {"mean": 4.025, "standard_error": 0.009, "cells": 6}, "mean_bond_length_angstrom": {"mean": 1.64, "standard_error": 0.001, "cells": 6}, "formation_energy_ev_per_atom": {"mean": -2.774, "standard_error": 0.009, "cells": 6}, "neighbours": {"Ge": {"O": {"number": 4.133, "median_distance_angstrom": 1.748}}, "O": {"Ge": {"number": 0.313, "median_distance_angstrom": 1.748}, "Si": {"number": 1.699, "median_distance_angstrom": 1.62}}, "Si": {"O": {"number": 4.006, "median_distance_angstrom": 1.62}}}, "spectrum": {"note": "Near and below the gap it includes the defect states that so fast a quench leaves.", "photon_energy_ev": [5.3, 5.8, 6.3, 6.8, 7.3, 7.8, 8.3, 8.8, 9.3], "epsilon_2": [0.0, 0.0, 0.004, 0.055, 0.131, 0.262, 0.404, 0.495, 0.51]}, "notes_on_the_results": {"remarks": ["HSE06's highest filled and lowest empty levels at Γ, which may be a defect's, lie 6.27, 6.78, 6.37, 6.30 eV apart in the cells. It puts the six levels on each side of the gap 1.33 eV further apart, on average, than r²SCAN does.", "Tauc's line is fitted to the cells' mean r²SCAN spectrum of independent electrons, raised by that much, where α is 30,000 to 100,000 cm⁻¹. α first reaches 10,000 cm⁻¹ at 6.80 eV and 100,000 cm⁻¹ at 8.30 eV.", "The cells' own indices are 1.525, 1.486, 1.492, 1.461, and those cells' mean density is 2.476 g/cm³."]}, "run_times": ["melt and quench on the learned potential PET-MAD-S 1.6 (with VASP's single points, to correct its pressure), 6 runs (99 atoms): 6,805 to 8,438 s each on 4 vCPUs (AMD EPYC).", "r²SCAN+rVV10 relaxation in VASP, 6 runs (99 atoms): 420 to 980 s each on 16 vCPUs (AMD EPYC).", "r²SCAN response to a field in VASP, 4 runs (99 atoms): 1,297 to 1,953 s each on 16 vCPUs (AMD EPYC).", "r²SCAN+rVV10 force constants in VASP, 4 runs (99 atoms): 643 to 1,640 s each on 16 vCPUs (AMD EPYC).", "r²SCAN+rVV10 elastic constants in VASP, 6 runs (99 atoms): 1,588 to 2,943 s each on 16 vCPUs (AMD EPYC).", "HSE06 levels in VASP, 4 runs (99 atoms): 151 to 218 s each on 16 vCPUs (AMD EPYC).", "r²SCAN optical spectrum in VASP, 4 runs (99 atoms): 483 to 1,256 s each on 16 vCPUs (AMD EPYC, Intel Xeon).", "r²SCAN response to a field in VASP (again, by damped steps, as the Born charges had missed their sum rule), 3 runs (99 atoms): 1,747 to 2,815 s each on 16 vCPUs (AMD EPYC, Intel Xeon)."]}